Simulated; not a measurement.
{"fragment": "Ta(N(CH3)2)3", "formula": "TaC6H18N3", "face": "Al₃Ta(110)", "about": "Part of a network of reactions for the thermal atomic layer deposition of Al3Ta on itself. The slab was cut from the crystal at rev-vdW-DF2's lattice (a = 3.846, c = 8.550 Å), and is 8.1 Å thick, with its lowest 57% of atoms held and Al outermost. In rev-vdW-DF2 it had the lowest surface energy of 23 endings of 9 low-index faces that aren't polar, each in its smallest cell, at chemical potentials midway between those of the film's equilibria with its two neighbouring solids. In rev-vdW-DF2's tests of this slab with Cl, CO and an adatom, a finer k-mesh than the energies' moved an energy of adsorption by up to 0.01 eV (0.7%), a wider cell (where the site was the same) by 0.01 eV (0.6%), and more held layers by 0.04 eV (2.3%), where the percentages are of those energies' mean size.", "method": "Plane-wave PAW DFT. rev-vdW-DF2 made the structures and vibrations, from starts that learned potentials proposed, and r²SCAN+rVV10, optB88-vdW and RPBE are single points on those structures. optB88-vdW is close kin to rev-vdW-DF2, so their agreement shows little, and RPBE has no dispersion, so it binds large fragments too weakly. A star marks what is adsorbed. Each fragment is alone in its cell on a clean face, where a film that grows is crowded and rough. Energies are electronic, with no zero-point energy unless they say so. The slab is Al88Ta24, with its lowest 64 atoms held, in a cell of 1.86 nm² by 27.5 Å, with a dipole correction. Its k-mesh is 2×2 shifted for structures and 3×3 shifted for energies, which are extrapolated from a Gaussian smearing of 0.2 eV. Each energy had a search for lower electronic states. rev-vdW-DF2's also tested for a magnet, and the other methods have spin only where it found one. Free molecules and solids were relaxed in rev-vdW-DF2 too, in cells and meshes of their own, and each method has one cutoff for them and the slab. Atoms count as bonded within 1.22 times the sum of their covalent radii plus 0.1 Å, and hollows of different stacking aren't told apart. Wavenumbers are with the slab held still, so by the reduced mass the stretch of a bond to one of its atoms is too low, by up to about half where that atom is much the lighter.", "search": "The learned potential PET-MAD relaxed 112 starts, which were made by docking it at random sites. It then tried 96 changes to the lowest. Another learned potential relaxed 144 more starts. DFT relaxed 3 of the proposed structures.", "known_errors": ["Against 9 binding energies of H, O and small molecules on Ru, Rh and Ir, derived from measurements, the mean absolute error was 0.33 eV (29% of the mean size) in rev-vdW-DF2, 0.49 (43%) in r²SCAN+rVV10, 0.33 (29%) in optB88-vdW and 0.29 (25%) in RPBE. In rev-vdW-DF2, all of them were too strong. RPBE's error is mostly that of NH₃ and two alkanes, which it binds too weakly or not at all. In rev-vdW-DF2, 7 differences between them of over 0.2 eV (0.61 on average) were 25% off, and 100% had the right sign. So rev-vdW-DF2 missed our pass mark (0.2 eV and 25%, with differences under 50% off and 85% right in sign). Trends between faces are barely tested. No measured case had a halogen, a precursor or a large ligand, or was on Mo or a compound.", "In all 26 whole reactions that were checked against tabulated enthalpies (of metal halides, carbonyls and RuO₄), all four methods put the way from the gaseous precursor to the film too far uphill, by a mean 1.6 to 1.9 eV a molecule (47% to 57% of the mean size). Their spread doesn't show this error, and how it's shared among the steps is unknown.", "A random 75 early fragments were searched again, about three times as hard and from another seed. In rev-vdW-DF2 that found a state over 0.1 eV lower (3% of a mean formation energy) in 6 of them, by at most 0.8 eV. The larger ones among them had had about 50 to 65 starts on PET-MAD, where later ones have 112."], "formation_energy_eV": {"reaction": "Ta(solid) + 6 CH4(g) + 3 NH3(g) → Ta(N(CH3)2)3* + 7.5 H2(g)", "rev-vdW-DF2": 3.48, "r²SCAN+rVV10": 4.02, "optB88-vdW": 3.17, "RPBE": 6.6, "range": "3.43 eV, 79% of their mean size (0.85 eV without RPBE)", "signs": "agree"}, "in_rev-vdW-DF2": {"bonded": "Ta to 4 Al and 1 Ta; N to 1 Al (×2)", "bonds_to_the_slab_Å": {"Ta1–Al(s)": [2.69, 2.91, 3.01, 3.3], "Ta1–Ta(s)": [2.88], "N15–Al(s)": [2.01], "N24–Al(s)": [2.05]}, "own_bonds_Å": {"Ta1–N6": 2.01, "C2–N6": 1.46, "N6–C7": 1.45, "Ta1–N15": 2.25, "C11–N15": 1.48, "N15–C16": 1.48, "Ta1–N24": 2.17, "C20–N24": 1.48, "N24–C25": 1.48}, "bader_charge_e": -0.95, "bader_charges_e": {"Ta1": 1.06, "C2": 0.31, "N6": -1.09, "C7": 0.34, "C11": 0.28, "N15": -1.34, "C16": 0.29, "C20": 0.3, "N24": -1.33, "C25": 0.28}, "work_function_eV": {"clean": 4.01, "with_it": 3.28}, "d_band_centre_of_the_bonded_atoms_when_clean_eV": 0.47, "largest_move_of_a_slab_atom_Å": 0.14, "poses_and_their_eV_above_it_on_the_structures_mesh": [["Ta to 4 Al and 1 Ta; N to 1 Al (×2)", 0.0], ["Ta to 4 Al and 1 Ta; N to 1 Al (×2)", 0.07]], "structure_Å": "Ta1 0.00 0.00 1.59; C2 -0.49 0.09 4.35; H3 -0.74 1.00 4.94; H4 -0.63 -0.78 5.02; H5 0.59 0.14 4.12; N6 -1.29 -0.03 3.14; C7 -2.69 -0.17 3.45; H8 -2.87 -1.05 4.11; H9 -3.28 -0.30 2.54; H10 -3.08 0.72 3.99; C11 -0.71 2.90 2.68; H12 -1.66 2.64 2.19; H13 -0.55 3.99 2.59; H14 -0.81 2.67 3.76; N15 0.42 2.16 2.08; C16 1.64 2.50 2.84; H17 1.52 2.25 3.91; H18 2.51 1.96 2.45; H19 1.85 3.59 2.77; C20 -0.28 -2.87 2.91; H21 -0.18 -2.61 3.98; H22 0.01 -3.93 2.79; H23 -1.32 -2.76 2.60; N24 0.61 -2.02 2.07; C25 1.99 -2.19 2.55; H26 2.09 -1.83 3.59; H27 2.70 -1.64 1.91; H28 2.28 -3.26 2.55; Ta(s) 0.41 0.01 -1.25; Al(s) 0.22 -2.50 0.12; Al(s) 0.64 2.55 0.13; Al(s) -2.06 -0.84 0.09; Al(s) 2.79 0.78 0.02"}, "run_times": ["a search for a fragment's poses with the learned potential PET-MAD (140 atoms): 1,316 s on 16 vCPUs (AMD EPYC).", "relaxations with a learned potential, and not DFT (140 atoms): 33 s on one shared H100.", "rev-vdW-DF2 relaxation of a slab, 4 runs (112 to 140 atoms): 74 to 862 s each on 16 vCPUs (AMD EPYC, Intel Xeon).", "rev-vdW-DF2 single point on a slab, with a search for lower electronic states, 2 runs (112 atoms): 42 to 577 s each on 16 vCPUs (AMD EPYC).", "r²SCAN+rVV10 single point on a slab, with a search for lower electronic states, 2 runs (112 to 140 atoms): 256 to 257 s each on 16 vCPUs (AMD EPYC).", "optB88-vdW single point on a slab, with a search for lower electronic states, 2 runs (112 to 140 atoms): 103 to 477 s each on 16 vCPUs (AMD EPYC, Intel Xeon).", "RPBE single point on a slab, with a search for lower electronic states, 2 runs (112 to 140 atoms): 74 to 89 s each on 16 vCPUs (AMD EPYC, Intel Xeon).", "a run of the DFT code that needed more memory (140 atoms): 365 s on 16 vCPUs (Intel Xeon).", "rev-vdW-DF2 single point on a slab, with a search for lower electronic states (140 atoms): 323 s on 32 vCPUs (Intel Xeon).", "rev-vdW-DF2 force constants of an adsorbate by finite differences in the DFT code, 5 runs (140 atoms): 885 to 1,434 s each on 16 vCPUs (AMD EPYC, Intel Xeon)."]}